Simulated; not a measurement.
{"film": "amorphous SnO₂", "defect": "one H in an oxygen vacancy", "series": "Single H atoms in oxygen vacancies in amorphous SnO₂, from site to site", "method": "Plane-wave PAW DFT in our DFT code, at the one k-point (¼, ¼, ¼) and at the film's own fixed lattice. r²SCAN found the structures, with the middle of a smooth cutoff at 330 eV in the searches and then at 540 eV. HSE06, DD-PBE0 and HISS are single points at those structures, at 510 eV. DD-PBE0 has 1/ε∞ = 0.259 of exact exchange, by the film's calculated ε∞, and HISS is a double range-separated hybrid. An even number of electrons was relaxed without spin, and then tested for a lower magnetic state in r²SCAN, but in the hybrids only at saddles with a narrow gap. \"HSE06, relaxed\" is no single point, but has each structure converged again in HSE06. At each charge DFT relaxed starting structures about the site, and for a full shell that stayed there a learned potential proposed more. The lowest form at the site was taken, which needn't be the lowest in the cell. Where hops were searched, it then settled, step by step, into any lower minimum that it reaches with its electrons kept, either over less than 0.2 eV or, if that minimum is no hop away, by a way no higher than its lowest hop. Values are for the settled form unless they say otherwise. Only forms with the H on metal were searched, and a hydroxyl beside trapped electrons may lie lower, as one did by 1.1 eV in r²SCAN in a cell of amorphous SnO₂. Further electrons count as the defect's if a metal within 4.2 Å of the H has a good share of them, so their trap may be a new bond beside it. Some starts at −1 moved metals, an O or the H by 1 to 3 Å to make room for one, and how fast such a form arises is unknown. The learned potential followed up only the first round of those starts, and only where that gave a new or lower form. A formation energy has the Fermi level at the conduction edge, counts O from ½O₂ and H from ½H₂ at rest, and has Kumagai and Oba's correction for a charge's images. A level (q/q′) is the Fermi level at which those charges tie. Levels are counted from the same method's conduction edge in the perfect cell, with its atoms at rest, so a negative one is in the gap and a positive one in the band. That edge is at Γ, from a 2×2×2 mesh. Electrons that spread over more than a quarter of the atoms are the band's, and give no value. Atoms' shares and charges, lengths and harmonic wavenumbers are r²SCAN's. A free energy adds the ideal gas and three modes for each atom that comes or goes, and no other change in the film's vibrations or edges. To see whether the glass itself had relaxed, each full shell's form was undone, with any missing O put back in the best of up to 25 holes. A form one hop away wasn't, and may include such a gain. It's the end of one of the lowest few hops, and others may end lower. A metal counts as bonded to O and to H within 2.6 and 2.35 Å for Sn. A bond to O is broken or made if it passes that by 0.15 Å on both sides. Coordinates are in Å from the O, the vacant site, the H or the middle of two H.", "film's_making": "The film is modelled by 6 cubic and periodic cells of 156 atoms, with no surface and no hydrogen of their own. They're fully oxidised (Sn at +4), so no cation dopes them, and they have no carriers. A learned potential cooled each from a melt, at 30 K/ps from 1,900 to 700 K, at no pressure. r²SCAN relaxed the cells to zero pressure, though a cube keeps a shear stress, mostly of 1 to 2 GPa, and aged them: it put a vacancy (neutral, and +2) or a proton at each O, or a hydride beside each metal atom, relaxed, undid that and relaxed again, and kept forms that were over 0.04 eV lower with no O–O or metal–metal bond. A wider search can still find lower ones. A sputtered or ALD film isn't made so, and its structure may differ.", "known_errors": "A random sample of defects was repeated, across some tens of amorphous oxides of In or Sn with various other cations. At the same structures, 34 r²SCAN levels differed in VASP by 0.03 eV, and 70 formation energies by 0.05 (root mean squares; 2 and 4% of the gap). From each method's conduction edge, 136 levels lay on average 0.53 eV higher in r²SCAN than in the RPA with G₀W₀'s edge, and 0.38 higher in HSE06 (20 and 14% of G₀W₀'s gap). DD-PBE0's and HISS's differed from the RPA's by 2 and 4% of it (root mean squares), though their gaps are 19 and 23% wider. None of those was a one-electron level, or that of a hydroxyl's own search. The following tests are of the same methods in amorphous In–Ga–Zn oxides, and not in this film. At 34 sites r²SCAN's search was repeated with twice the effort and another seed. Of their 60 forms, 49 kept their energy within 0.05 eV. Seven came out lower, by up to 0.4 eV (about 30% of r²SCAN's gap), and four higher, by up to 0.75. Forms in five compositions were relaxed again in cells eight times as large, in r²SCAN at the lower cutoff and with no new search. Some bare vacancies then gave their electrons to the band, and fell by 0.4 to 1.5 eV (30% of r²SCAN's gap or more), so the small cell can hold forms that a film wouldn't. They were all three neutral ones whose filled level lay within 0.3 eV of the conduction edge, three of 13 from there to 0.7, and seven of nine at +1 within 0.6, but none of 13 deeper forms. With electrons kept at the defect, 39 levels moved by 0.05 eV (root mean square; 4% of that gap), and 81 formation energies by 0.06, but 20 others, in which more than five atoms move over 0.5 Å, by 0.18 (15%). Those tests were made before starts that rearrange the film were added at −1. With about twice the starts, that form's energy then stayed within 0.05 eV at 11 of 16 sites, fell at two, by up to 0.7 eV (about half of r²SCAN's gap), and rose at three, by up to 0.5. In cells eight times as large, 20 forms with two electrons trapped beside one H were relaxed again too. Five of the nine whose filled level lay over r²SCAN's conduction edge or within 0.3 eV of it gave them to the band, but none of 11 deeper ones. With their electrons kept, their levels moved by 0.05 eV (root mean square; 3% of r²SCAN's gap).", "lab_check": "Nothing that this method gives for defects in this film has been checked against measurements. Against six measured amorphous oxides with Sn or Mg, HSE06's gaps were on average 31% too narrow, and HISS's and DD-PBE0's 12 and 15% off (root mean squares). What follows is of the same method in oxides of In, Ga and Zn alone. We found no measured thermodynamic level or formation energy of this defect in an amorphous film, so those and their trends with composition are unchecked. In crystalline ZnO, r²SCAN makes H on an O site a shallow donor, as is observed. Five of hydrogen's harmonic wavenumbers in crystalline ZnO and In₂O₃ were 5.3% from measured ones in r²SCAN (root mean square, with the stretches' anharmonicity taken out), which just misses our bar of 5%. This defect's two were 8% low and 5% high. HSE06's gap of amorphous InGaZnO₄ is 21% under measured ones, and DD-PBE0's and HISS's are 8 to 9% over.", "cell": {"atoms": "Sn52 O104", "side_Å": 12.71, "film's_density_g/cm³": 6.41}, "site": "cell 3, site 63 (Sn3), an O that was chosen at random, apart from its cell's others", "that_O_in_the_perfect_film": {"its_metals_(and_how_many_O_each_has)": "Sn at 2.00 Å (6 O), Sn at 2.05 Å (6 O), Sn at 2.22 Å (6 O)", "Bader_charge_e": -1.32, "electron's_potential_energy_over_the_mean_at_O_eV": 0.42, "atoms_within_3.5_Å_xyz": "O 0.00 0.00 0.00; Sn 0.03 0.69 1.88; Sn -1.36 0.60 -1.42; Sn 1.63 -0.77 -1.30; O 0.31 0.16 -2.58; O 1.62 -2.02 0.36; O -1.81 -1.47 -1.44; O -0.48 2.45 -1.34; O 2.31 1.16 -1.25; O 0.20 -1.17 2.64; O -1.89 0.29 2.28; O 2.14 0.84 1.90; O -2.54 1.57 -0.06; O -0.20 2.65 1.51; O 0.51 -2.51 -1.98; O -1.10 -3.02 1.03; Sn -1.85 -1.73 2.32"}, "cell's_gap_eV": {"r²SCAN": 1.1, "HSE06": 2.09, "DD-PBE0": 2.88, "HISS": 3.09, "HSE06, relaxed": 2.17}, "calculated_static_permittivity_in_the_correction": 13.4, "charges": [{"charge": "+1", "starting_structures": "25", "hydrogen_is": "H on metal", "hydrogen": [{"nearest_O_Å": 2.306, "its_metals": "Sn at 1.72 Å (5 O), Sn at 2.30 Å (5 O)", "Bader_charge_e": -0.38}], "from_the_chosen_site_Å": 0.51, "film's_change": {"furthest_move": "O by 1.27 Å", "move_over_0.5_Å": "8 O and 3 Sn", "bonds_broken": "3 Sn–O", "bonds_made": "6 Sn–O"}, "atoms_within_3.5_Å_xyz": "H 0.00 0.00 0.00; Sn -0.11 0.36 1.68; Sn -1.74 0.25 -1.48; O 0.00 -0.26 -2.29; O 1.57 -1.96 -0.29; O -2.24 1.27 0.19; O -0.73 2.10 -1.56; O 0.66 -1.47 2.19; O -0.03 2.38 1.37; O 2.27 0.72 -1.47; O -1.87 -0.63 2.03; O 2.31 0.41 1.66; Sn 1.81 -1.20 -2.20; Sn 0.91 1.65 -2.72; O -1.56 -2.42 -1.66; O -3.28 -0.84 -0.50; Sn -1.39 3.16 0.05; Sn 2.65 -1.68 1.44", "H's_wavenumbers_cm⁻¹": [1914, 872, 614], "formation_energy_eV": {"r²SCAN": 1.83, "HSE06": 1.91, "DD-PBE0": 2.28, "HISS": 2.77, "HSE06, relaxed": 1.95}, "of_which_the_images'_correction_in_r²SCAN_eV": 0.08, "to_add_for_a_free_energy_eV": {"note": "Those two gases can't be in equilibrium together. In H₂, water sets a far lower potential for O, which wasn't calculated."}}, {"charge": "0", "starting_structures": "3, of which 3 gave electrons to the conduction band", "no_form": "r²SCAN found none here, and the hybrids weren't tried."}, {"charge": "−1", "starting_structures": "75, of which 62 gave electrons to the conduction band and 2 trapped their charge elsewhere in the film", "hydrogen_is": "H on metal", "hydrogen": [{"nearest_O_Å": 2.572, "its_metals": "Sn at 1.70 Å (5 O)", "Bader_charge_e": -0.32}], "trapped_electrons": {"of_the_highest_filled_level": "Sn with 4 O has 31% (and gains 1.03 e)"}, "from_the_chosen_site_Å": 0.36, "film's_change": {"furthest_move": "Sn by 1.65 Å", "move_over_0.5_Å": "3 Sn and 4 O", "bonds_broken": "3 Sn–O", "bonds_made": "4 Sn–O"}, "atoms_within_3.5_Å_xyz": "H 0.00 0.00 0.00; Sn 0.09 0.41 1.65; O 1.51 -2.06 0.30; O 0.69 -0.54 -2.46; O -0.64 2.06 -1.54; O -0.06 2.42 1.36; O 2.32 0.86 -1.26; O -1.84 0.00 2.19; O -2.52 1.38 -0.08; O 2.28 0.51 1.73; O 0.24 -1.42 2.55; Sn 2.32 -1.21 -1.35; O -1.33 -2.47 -1.31; Sn 1.04 1.53 -2.72; Sn -1.37 3.19 0.06; Sn -1.79 -2.02 2.21", "H's_wavenumbers_cm⁻¹": [1984, 744, 641], "trapped_electrons'_Kohn–Sham_level_eV": {"r²SCAN": 0.11, "HSE06": -0.31, "DD-PBE0": -1.01, "HISS": -0.72, "HSE06, relaxed": -0.5}, "formation_energy_eV": {"r²SCAN": 5.16, "HSE06": 4.95, "DD-PBE0": 4.65, "HISS": 5.2, "HSE06, relaxed": 4.84}, "of_which_the_images'_correction_in_r²SCAN_eV": 0.1, "to_add_for_a_free_energy_eV": {"note": "Those two gases can't be in equilibrium together. In H₂, water sets a far lower potential for O, which wasn't calculated."}}], "level_(+1/−1)_from_the_conduction_edge_eV": {"r²SCAN": 1.66, "HSE06": 1.52, "DD-PBE0": 1.19, "HISS": 1.22, "HSE06, relaxed": 1.45}, "stable_charge_at_the_conduction_edge,_before_any_hop": {"r²SCAN": "+1", "HSE06": "+1", "DD-PBE0": "+1", "HISS": "+1", "HSE06, relaxed": "+1"}, "those_methods_agree_on_it": true, "formation_energy_of_this_site's_vacancy_with_no_H,_before_any_settling_elsewhere,_by_charge_eV": {"+2": {"r²SCAN": 1.34, "HSE06": 1.52, "DD-PBE0": 2.24, "HISS": 2.87, "HSE06, relaxed": 1.59}, "0": {"r²SCAN": 3.2, "HSE06": 3.07, "DD-PBE0": 3.11, "HISS": 3.65, "HSE06, relaxed": 3.04}}, "energy_of_filling_it_from_H₂,_for_each_H,_with_electrons_at_the_conduction_edge_eV": {"from charge 0 to +1": {"r²SCAN": -1.36, "HSE06": -1.16, "DD-PBE0": -0.83, "HISS": -0.88, "HSE06, relaxed": -1.1}, "from charge +2 to +1": {"r²SCAN": 0.5, "HSE06": 0.39, "DD-PBE0": 0.04, "HISS": -0.11, "HSE06, relaxed": 0.35}}, "notes": ["At charge +1, the film doesn't go back once the defect is undone, but in r²SCAN stays 0.09 eV over where it began.", "At charge −1, in r²SCAN, the highest filled level lies over the conduction edge or within 0.3 eV of it, so in a larger cell the band may take its electrons.", "At charge −1, the film doesn't go back once the defect is undone, but in r²SCAN stays 1.46 eV over where it began."], "note_on_the_runs": "A run of rough relaxations has up to four, with the time of all and the steps of the longest.", "run_times": ["rough r²SCAN relaxations of a search, in our DFT code, 47 runs (156 atoms): 52 to 3,578 s each on 4 vCPUs (AMD EPYC, AMD EPYC 9755, Intel Xeon).", "relaxations with a learned potential, and not DFT, 2 runs (156 atoms): 7 to 10 s each on one shared H100.", "r²SCAN relaxation and single point, in our DFT code, 5 runs (156 atoms): 187 to 308 s each on 8 vCPUs (AMD EPYC 9755, Intel Xeon).", "single points in HSE06, DD-PBE0, HISS, with the search for lower states, in our DFT code, 3 runs (156 atoms): 34 to 58 s each on one H100.", "HSE06 relaxation and single point, in our DFT code, 3 runs (156 atoms): 19 to 31 s each on one H100.", "r²SCAN force constants by finite differences, in our DFT code, 3 runs (156 atoms): 207 to 334 s each on 8 vCPUs (AMD EPYC 9755).", "the molecule O₂ in each method, in our DFT code (2 atoms): 82 s on one H200.", "the molecule H₂ in each method, in our DFT code (2 atoms): 61 s on one H200.", "single points in r²SCAN, HSE06, DD-PBE0, HISS, with the search for lower states, in our DFT code (156 atoms): 111 s on one H100.", "single points in HSE06, with the search for lower states, in our DFT code (156 atoms): 38 s on one H100."]}